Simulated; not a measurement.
{"formula": "In4Br3F", "space_group": "Pmn2_1", "property": "relaxed structure and formation energy", "method": {"name": "r²SCAN+rVV10", "program": "dft"}, "notes": ["A learned potential took the relaxation's first steps, and DFT finished it. No distortion of lower symmetry was looked for, except any that an order of spins or orbitals brings, so the crystal may be unstable against one.", "The hull is built from a list of measured and predicted phases of these elements, in the same method. Most of those were relaxed by a learned potential and then loosely by DFT, which in a few left the potential's cell as it was.", "A label such as In1 counts that element's sites, in the structure's order.", "The formation energy is relative to fcc In, solid Br₂ and F₂ molecules.", "Our list of phases has no other structure of this formula, so none was compared.", "The gap of a halide in r²SCAN+rVV10 is typically 25 to 35% too narrow, by our tests."], "caution": "Some of these results are doubtful; see the notes after them.", "structure": {"cell": {"a": 12.144, "b": 6.273, "c": 6.142}, "sites": [["In", "2a", 0, 0.2211, 0], ["In", "2a", 0, 0.6074, 0.3887], ["In", "4b", 0.1562, 0.7727, 0.9303], ["Br", "2a", 0, 0.0631, 0.5161], ["Br", "4b", 0.253, 0.3293, -0.0075], ["F", "2a", 0, 0.5728, 0.7595]], "relaxed_in": "r²SCAN+rVV10", "before_relaxation": {"source": "a calculated one from the Alexandria database", "space_group": "Pmn2_1", "cell": {"a": 10.85, "b": 8.041, "c": 6.535}, "sites": [["In", "2a", 0, 0.088, 0], ["In", "2a", 0, 0.7229, 0.4125], ["In", "4b", 0.1875, 0.7213, 0.9548], ["Br", "2a", 0, 0.0811, 0.5196], ["Br", "4b", 0.2045, 0.3419, 0.0206], ["F", "2a", 0, 0.6738, 0.7606]]}}, "values": {"formation_energy_eV_per_atom": -0.973, "energy_above_hull_meV_per_atom": 56, "cohesive_energy_eV_per_atom": 2.96, "band_gap_eV": 1.35, "gap_is_direct": false, "least_direct_gap_eV": 1.63, "density_g_per_cm3": 5.1, "volume_Å3_per_atom": 29.24, "magnetic_order": "none", "dimensions_of_bonding": 3, "is_polar": true, "nearest_neighbours_Å": {"In–F": 2.29, "In–Br": 2.96}, "neighbours": {"In1": "1 F at 2.65 Å, 4 Br (1 at 3.13, 2 at 3.15 and 1 at 3.32 Å) and 3 In (1 at 3.40 and 2 at 3.42 Å)", "In2": "1 F at 2.29 Å, 4 Br (1 at 2.96, 2 at 3.09 and 1 at 3.50 Å) and 1 In at 3.40 Å", "In3": "1 F at 2.50 Å, 2 Br at 2.98 and 3.04 Å and 1 In at 3.42 Å [InFBr₂, with angles of 77, 78 and 84°]", "Br1": "4 In at 2.96 to 3.50 Å", "Br2": "4 In at 2.98 to 3.15 Å", "F": "4 In (1 at 2.29, 2 at 2.50 and 1 at 2.65 Å)"}, "lowest_mixture_of_other_formulas": [{"formula": "InBr", "space_group": "Cmcm", "share_of_atoms": 0.75, "formation_energy_eV_per_atom": -0.741, "structure_is_from": "the Materials Project"}, {"formula": "InF2", "space_group": "C2/c", "share_of_atoms": 0.188, "formation_energy_eV_per_atom": -2.52, "structure_is_from": "Alexandria"}, {"formula": "In", "share_of_atoms": 0.062}], "energy_above_that_mixture_meV_per_atom": 56}, "notes_on_the_results": {"notes": ["The crystal's relaxation moved far from the starting structure.", "Through their 4 Br and 1 F, In1 and In2 each share edges with 3 In, and corners with 9 In (In–Br–In 60 to 168°). Through its 2 Br and 1 F, In3 shares edges with 2 In, and corners with 5 In (In–F/Br–In 98 to 117°).", "No moments survive from a start with parallel spins.", "The band gap is indirect, from a point near k = (0, 0.5, 0.48) to a point near k = (0, 0.17, 0.24). The least direct gap lies at a point near k = (0, 0.5, 0.37). Here k is in the reciprocal axes of the conventional cell."], "on_the_method": {"known_error": "On compounds with a large volume per atom in our tests, it missed measured formation enthalpies by 0.06 eV per atom and volumes by 1.7% on average. Its competing phases and elements may have used any of our builds. Put on one zero, their energies agreed within 0.13 meV per atom in nine of ten, but about one magnetic run in fifty ended in another state."}}, "run_times": {"relaxation_and_ground_state": ["The learned potential PET-MAD, first guess at the structure, which DFT may not use (16 atoms): 21 s on 4 vCPUs (Intel Xeon).", "r²SCAN+rVV10 single point (16 atoms, 24 k-points, spin-polarised): 28 s on 4 vCPUs (Intel Xeon).", "r²SCAN+rVV10 relaxation, 3 runs (16 atoms): from 18 s (18 k-points, 7 steps) to 25 s (24 k-points, 18 steps) on 16 vCPUs, summing to 62 s.", "r²SCAN+rVV10 single point with band energies, 3 runs (16 atoms, 18 k-points): from 9 s (bands at 25 k-points) to 43 s (bands at 57 k-points) on 16 vCPUs (Intel Xeon), summing to 63 s.", "r²SCAN+rVV10 single point with band energies (16 atoms, 18 k-points, bands at 7 k-points): 23 s on 4 vCPUs (Intel Xeon).", "Together these used 38 vCPU-minutes."]}}